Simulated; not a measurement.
{"formula": "Zr2Co2Zn", "space_group": "Immm", "property": "magnetic ordering temperature, exchange couplings and magnons", "method": {"name": "r²SCAN linear response, with a classical Monte Carlo", "program": "The DFT code and UppASD 6.0.2"}, "notes": ["The spins are turned slightly, with all the electrons free to relax, and the energy is mapped on E = −Σ J e·e over pairs of unit vectors, so a positive J favours parallel spins.", "The model leaves out anisotropy, which can hold a collinear order against a small gain.", "The Curie–Weiss temperature is much rougher than an ordering temperature, and can have the wrong sign where couplings compete.", "A coupling's neighbours are the number of such pairs that an atom of its first site has, on average.", "The remaining notes are on the crystal's structure and ground state.", "r²SCAN puts the magnetic metals Cr, Fe and Co too low in energy beside many of their compounds, so one that has been made can seem unstable, most of all where that element is among its competing phases.", "r²SCAN can give a metal moments that are too large, or that the real one lacks, and can choose the wrong order."], "caution": "Some of these results are doubtful; see the notes after them.", "values": {"neel_temperature_K": null, "mean_field_temperature_K": null, "curie_weiss_temperature_K": 230, "model_keeps_the_order": false, "magnon_bandwidth_meV": null, "mean_spins_with_what_they_induce_μB": {"Co": 0.53}, "chief_couplings": [{"pair": "Co–Co", "distance_Å": 2.24, "neighbours": 1, "spins": "parallel", "J_meV": 59.6}, {"pair": "Co–Co", "distance_Å": 2.9, "neighbours": 1, "spins": "parallel", "J_meV": 7.3}, {"pair": "Co–Co", "distance_Å": 4.12, "neighbours": 2, "spins": "parallel", "J_meV": 2.8}, {"pair": "Co–Co", "distance_Å": 4.28, "neighbours": 4, "spins": "opposed", "J_meV": -2.8}, {"pair": "Co–Co", "distance_Å": 5.04, "neighbours": 2, "spins": "parallel", "J_meV": 2.0}, {"pair": "Co–Co", "distance_Å": 5.14, "neighbours": 2, "spins": "parallel", "J_meV": -2.5}]}, "structure": {"cell": {"a": 4.124, "b": 5.141, "c": 7.472}, "sites": [["Zr", "4i", 0, 0, 0.2911], ["Co", "4g", 0, 0.282, 0], ["Zn", "2b", 0, 0.5, 0.5]], "relaxed_in": "r²SCAN", "starting_structure": "a calculated one from the Open Quantum Materials Database"}, "ground_state": {"method": "r²SCAN", "program": "dft", "energy_above_hull_meV_per_atom": 40, "magnetic_order": "antiferromagnetic"}, "notes_on_the_results": {"notes": ["In this calculation it is a metal.", "All of one atom's couplings add up to: Co +81.4 meV. In such a sum each counts as positive where it favours this order. The model fades them out between 12 and 24 Å, and each sum is of the faded ones, though the chief couplings are given whole. In the model, parallel spins lie 11 meV per spin above this order, with the structure held.", "Cooled in UppASD, the model ends in a spiral or canted state, 0.78 meV per spin below this order. That gain is 1.9% of the cooled state's energy. In that state the Co–Co pairs at 4.28 Å that are opposed in this order have a mean cosine of −0.71, and the Co–Co pairs at 9.01 Å that are parallel in this order have a mean cosine of 0.00.", "In a classical Monte Carlo (UppASD) the cooled state orders at 121 K, against 321 K in mean field. Since that state isn't the collinear order that was calculated, neither of its temperatures is given as a value. Couplings from small turns may not hold so far from the calculated order, so they suggest only that turning some spins would lower it. Moments this small change their size as they turn, which the model leaves out, so the temperatures may be wrong by a factor of two or more.", "The response is on a k-mesh of 576 points, with a smearing of 0.1 eV.", "A metal's distant couplings converge slowly. In our test on 142 metals of up to 16 atoms, by the force theorem, a k-mesh 1.5 times as fine, with the couplings faded out by 36 Å, changed the mean-field temperature by a median 1%. It changed those stiffnesses and magnon speeds that we would give as values by a median 3%, and one in ten by over 14%, and it reversed the order's stability against small turns in 9 of the metals."]}, "run_times": {"this_property": ["r²SCAN single point (10 atoms, 96 k-points, spin-polarised, light settings): 10 s on 4 vCPUs (AMD EPYC).", "r²SCAN single point with exchange couplings (10 atoms, 576 k-points, spin-polarised): 9.8 min on 16 vCPUs (Intel Xeon).", "UppASD, classical Heisenberg Monte Carlo temperature scan with the model's ground state (4 spins and 2,952 couplings per cell, supercells of some thousands of spins): 9.0 min on 4 vCPUs (AMD EPYC).", "Together these used 3.2 vCPU-hours."]}}